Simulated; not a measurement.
{"formula": "Y6BSe3S2", "space_group": "C2/m", "property": "optical response and colour of a metal", "method": {"name": "r²SCAN", "program": "dft", "known_error": "In our tests on 21 metals, its reflectance near 633 nm missed the measured one by 4 percentage points in the median, but by 19 to 28 in copper, TiN and AuAl₂, and in an earlier test by 38 in VN."}, "notes": ["The spectrum is that of independent particles, without local fields or spin–orbit coupling. The free electrons' damping isn't calculated, but taken as 0.1 eV. The transitions between bands are smeared by 0.1 eV, and their lifetimes, which would smooth peaks and dips, are left out.", "A reflectance is a flat surface's at normal incidence, and the colour is that of its mirror reflection in daylight. They and ε are means over polarisations. The film is free-standing and has that mean ε, and the sunlight is AM1.5G. The sphere is far smaller than the wavelength, and a value for a range is a mean over photon energy. The dip is the lowest clear local minimum from 390 to 750 nm, and its place is only rough.", "The lowest plasmon is taken as the first energy at which ε₁ rises through zero with an ε₂ under 2, or under 5 if that zero is sharp. The strongest peak of energy loss can lie far higher. Over 8 eV ε₁ often grazes zero, so the plasmon can be many eV wide, and another zero could have counted. Its energy hasn't been tested against measurement."], "values": {"unscreened_plasma_energy_of_free_electrons_eV": 4.02, "least_unscreened_plasma_energy_over_polarisations_eV": 3.4, "polarisation_of_plasmon_and_onset": "in the direction in which the crystal conducts best", "lowest_plasmon_eV": 17.0, "interband_onset_eV": null, "reflectance_percent": {"450 nm": 19, "550 nm": 24, "633 nm": 32, "650 nm": 33}, "permittivity_at_633_nm": {"ε1": 0.63, "ε2": 6.0}, "dip_in_reflectance": {"wavelength_nm": 500, "reflectance_percent": 19}, "interband_ε2": {"0.5 eV": 11, "0.75 eV": 6.1, "1 eV": 6.3, "1.25 eV": 5.8, "1.5 eV": 5.5, "2 eV": 5.6, "3 eV": 3.8, "5 eV": 6.4}, "colour_CIELAB": {"L*": 57, "a*": 8, "b*": 10, "C*": 13}, "sunlight_absorbed_by_an_opaque_piece_percent": 59, "daylight_through_a_10_nm_film_percent": 63, "width_of_hyperbolic_range_eV": 0.0, "absorption_of_a_small_sphere_in_water_um2_per_um3": {"400 to 700 nm": 21, "700 to 1350 nm": 17}, "mean_interband_ε2_from_800_to_2500_nm": 6.0}, "structure": {"cell": {"a": 6.865, "b": 11.875, "c": 6.984, "beta": 109.06}, "sites": [["Y", "4i", 0.2359, 0, 0.7756], ["Y", "8j", 0.2296, 0.1559, 0.2219], ["B", "2a", 0, 0, 0], ["Se", "2d", 0, 0.5, 0.5], ["Se", "4h", 0, 0.1722, 0.5], ["S", "4g", 0, 0.3341, 0]], "relaxed_in": "r²SCAN", "starting_structure": "a guess, made by putting other elements into another crystal's structure, and relaxing or resizing it with learned potentials"}, "ground_state": {"method": "r²SCAN", "program": "dft", "energy_above_hull_meV_per_atom": 0, "magnetic_order": "none"}, "notes_on_the_results": {"notes": ["The free electrons' plasma energy is 4.02 eV (4.3 along b, 4.3 along a and 3.4 perpendicular to the ab plane). The plasmon is given for light polarised in the direction in which the crystal conducts best. That polarisation's ε₁ first rises through zero at 1.56 eV, but with an ε₂ of 4.8 that is too damped to count as a plasmon. With such a loss a zero counts only if its width is under a fifth of its energy, and this one's width is 0.93 eV. The lowest zero that is sharp, or has little loss, is the plasmon at 17.00 eV.", "Up to 8 eV, the mean ε₂ of the transitions between bands has a local peak of 8.2 at 5.7 eV. For light polarised in the direction in which the crystal conducts best, the ε₂ of the transitions between bands is already over 1 at 0.3 eV, the lowest energy that is looked at, so no onset is given. A clear window, in which it stays under 1 just above the plasmon, is looked for only where the plasmon lies under 5 eV.", "At 633 nm, depending on the polarisation, the reflectance runs from 30 to 34%, a contrast of 4 points.", "Between 0.5 and 5 eV, a small sphere of it in water absorbs with its most prominent peak at 1.40 eV, where its cross-section for each volume is 29 μm² per μm³ and ε is −2.9 + 3.9i for the polarisation that absorbs most. The sphere's plasmon needs ε₁ near −3.5 and a small ε₂.", "From 0.92 eV to 1.57 eV, ε₁ is negative for one polarisation and positive for another, and that is the widest of several such stretches. But to count as hyperbolic it has to be larger in size than ε₂ in both, and no such range is 0.05 eV wide. Within that stretch it comes nearest at 1.20 eV, where ε is −8.3 + 4.8i along a and 4.0 + 9.8i perpendicular to the ab plane."]}, "run_times": {"this_property": ["r²SCAN single point with independent-particle optics (12 atoms, 240 k-points, 172 bands, k·p interpolation between the k-points): 63 s on 16 vCPUs (AMD EPYC)."]}}